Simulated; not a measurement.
{"title": "Selective deposition: binding and first reactions of Si₂H₆ [disilane] on Si(100)-(2×1), with one Cl on each dimer atom", "notation": "A star marks what is bound to the surface. SiH₃ is silyl.", "series": [{"series": "Selective deposition: Si₂H₆ [disilane] on each surface", "what_changes": "the surface"}, {"series": "Selective deposition: each precursor on Si(100)-(2×1), with one Cl on each dimer atom", "what_changes": "the precursor"}], "method": {"slab": "The slab was cut from the bulk crystal, with 7 atomic layers and an H-capped back. The lowest 2 layers and their H are held. For this record DFT relaxed all but the 32 held atoms of the slab's 80 (Si₅₆H₁₆Cl₈), in a periodic cell of 10.87 by 10.87 Å at 90° (1.18 nm²) that is 30 Å high.", "dft": "Plane-wave PAW DFT, with a cutoff of 510 eV (around which the plane waves fade out), a 2×2 mesh of k-points shifted from Γ by 0.5 and 0.5 of a step, Gaussian smearing of 0.01 eV and a dipole correction. Each gas is one molecule in a box, at the same cutoff. Structures were converged on r²SCAN+rVV10's own forces, to 0.03 eV/Å unless a doubt says otherwise, by our optimiser, in which a learned potential only chooses the next point. Each energy is then a single point with a search for lower electronic states, magnetic ones included. The values in HSE06-D3(BJ), optB88-vdW, rev-vdW-DF2 and ωB97M-V are such single points on r²SCAN+rVV10's structures, and not those methods' own minima or saddles.", "search_for_poses": "Poses of the whole molecule were proposed by the learned potential PET-MAD-S 1.6.0 and another learned potential, from 240 starts and by brief heating. DFT relaxed 6 of the lowest. The bound state is the lowest that stayed whole, of those and of the reactions' own starts, and a lower one may exist.", "search_for_reactions": "The sorts of reaction were chosen by rule, from the molecule's groups and the face's sites. Each was searched with the potential PET-MAD (PET-MAD-S 1.6, learned from r²SCAN without spin), with D3(BJ) added, from many docked starts at a few sites of each kind and from the lowest poses, by climbing from half-made bonds and by driving them. A second search with a learned potential proposed further paths. DFT followed the likeliest paths of the likeliest sorts, going by their tops and by how firmly their products are held. A product is its own path's, and a lower one may lie at another site. A saddle has a negative curvature in DFT, and was followed down on both sides. No barrier was searched for between the gas, the bound state and a path's own start. A lower path, or another reaction altogether, may exist.", "warnings": "The optimiser's points go through the program's interface for dynamics, which can warn of a trajectory's energy whenever the search jumps to an unrelated structure. A real change of electronic state at a given structure shows against its single point, and is then listed as a doubt.", "states": "All of these are r²SCAN+rVV10's, unless a key names another method. An atom's number is its place in the cell, and a bonded neighbour is any atom within about 1.3 times the sum of the covalent radii, which at a saddle can be a mere contact. Energies count from the surface before the step, with any arriving gas far away. An imaginary wavenumber is from DFT's curvature along a direction that the optimiser's model gave, so its size is a lower limit. Bader's charges are left out where their basins were doubtful, and on a slab with covalent bonds between like atoms, where their signs can mislead. Löwdin's are on another scale, and are too positive by the electrons that their orbitals miss, as their mean shows. A slab's gap and edges are those of the whole thin slab at its k-points, surface states and underside included, so they aren't the material's own. Those points omit Γ, so they can overstate even the slab's gap, and serve only to compare states. Where a molecule has no bound empty level, its LUMO is a state of its box. The dipole is the whole cell's, and is positive where its positive end is on top. Lists of vibrations hold the other atoms still, and so can give a smaller imaginary one. Positions are those of the molecule and the atoms that hold it, with the vacuum along +z."}, "known_errors": ["This method's transition states missed our check against measurements: r²SCAN+rVV10 put 18 of 19, mostly of small molecules on silicon and metals, lower against the gas than experiments do, and was off by 0.38 eV on average (76% of their mean size, or 3.7 decades in a rate at 250 °C), and rev-vdW-DF2 by 0.30 eV (59%). A second check judged r²SCAN+rVV10's mean errors by pass marks that we fixed beforehand. Its measurements are mostly of small molecules, and its desorptions mostly of weakly bound ones, near 200 K. The 55 free-energy barriers to desorption from metals were 22% off, mostly too high, which passes, but is no better than guessing one value for all (rev-vdW-DF2 was 30% off, mostly too low, and misses). Without Au and Ag r²SCAN+rVV10's error is 32%, which would miss. The 31 on bare oxides and graphite were 18% off, which passes (rev-vdW-DF2 was 29% off, and misses). The 20 prefactors of desorption were 1.5 decades off, mostly too high, which only just passes, but is no better than guessing one value for all. The 16 free-energy barriers to a first reaction on metals were 26% off, mostly too low, which misses (rev-vdW-DF2 was 26% off, mostly too low, and misses). The 14 free-energy barriers to a layer's decomposition on metals were 51% off, mostly too high, which misses, and is no better than guessing one value for all (rev-vdW-DF2 was 50% off, and misses). The worst was four times too high, in a perfect layer that left its fragments no free site, and 3 more layers gave no value. The 10 chances that a precursor reacts at a collision were 4.2 decades off, too high in 8, which misses, and is no better than guessing one value for all (rev-vdW-DF2 was 4.0 decades off, too high in 8, and misses). About half of those references are our estimates from the dose that saturates a face, whereas the calculation is for its best site. The 12 chances that H₂ or CH₄ reacts at a collision with a metal were 1.6 decades off, too high in 12, which passes (rev-vdW-DF2 was 1.0 decades off, too high in 10, and passes). The 43 full layers' densities were 27% off, which misses. On metals the outcome was right for 42 of 43 molecules that react on heating, and 18 of 27 that leave whole, which misses. Another 5 of its slowest cases hadn't ended. No rate was checked for a precursor of Mo, Ru or Hf, on a native oxide, or for any precursor on a layer.", "In r²SCAN+rVV10, 39 bound states moved by 0.02 eV on average (1% of the binding), and by 0.2 eV at most. The tops of 34 fastest reactions moved by 0.11 eV (11% of the barrier): four were lower by 0.1 to 0.5 eV, and three were higher, the worst by 0.8 and 1.2 eV. Once a slower reaction's top fell by 0.5 eV, which made it the fastest. Both searches share their potentials and their rules for sites, so they can miss the same path.", "Outside the rates, energies are electronic ones, extrapolated to no smearing, with no zero-point, thermal or entropy terms and no spin–orbit coupling. They hold for this slab and coverage, and the slab's size wasn't varied for this case.", "The face is one ideal slab, without steps, defects or impurities other than any that its description names, and it carries one such molecule in each cell.", "These are calculated steps on ideal slabs, and no forecast of whether or where a film grows, even where the methods agree. A rule that we built on such steps called 22 of 50 published cases of selective deposition rightly (44%), where always saying “no selectivity” gets 25."], "doubts": ["Some of these results are doubtful; see the notes after them."], "binding": {"value": {"quantity": "adsorption energy, which is negative where it binds. With its sign turned it's the barrier to desorption, if none lies in the way of adsorption", "eV": {"r²SCAN+rVV10": -0.23, "HSE06-D3(BJ)": -0.3, "optB88-vdW": -0.33, "rev-vdW-DF2": -0.22, "ωB97M-V": -0.28}, "agreement": "The slab's 5 methods with dispersion agree on the sign, and span 0.11 eV, or 48% of r²SCAN+rVV10's value."}, "relaxed_poses_above_the_lowest_in_r²SCAN+rVV10_eV": "0.00 (it reacted), 0.00 (it reacted), 0.25, 0.25, 0.26, 0.26. These are the relaxations' own energies, before any search for a lower magnetic state.", "held_by": "no bond or hydrogen bond, going by distances", "shortest_distances_Å": {"its Si to the face's Cl": 3.67}, "states": {"the surface alone": {"bonded_neighbours_Å": {"Cl75": "Si51 2.06", "Cl78": "Si54 2.06"}, "loewdin_charges_e": {"Cl75": -0.2, "Cl78": -0.2, "mean of all atoms": 0.04}, "gap_eV": {"r²SCAN+rVV10": 1.5, "HSE06-D3(BJ)": 1.95}, "band_edges_from_the_vacuum_eV": {"r²SCAN+rVV10": {"highest_filled": -6.22, "lowest_empty": -4.71}, "HSE06-D3(BJ)": {"highest_filled": -6.55, "lowest_empty": -4.6}}, "dipole_e_Å": -0.66}, "the free molecule": {"bonded_neighbours_Å": {"Si81": "H82 1.48, H83 1.48, H84 1.48, Si85 2.33", "Si85": "H86 1.48, H88 1.48, H87 1.48, Si81 2.33"}, "loewdin_charges_e": {"Si81": 0.4, "Si85": 0.4, "mean of all atoms": 0.05}, "homo_lumo_gap_eV": {"r²SCAN+rVV10": 7.19, "HSE06-D3(BJ)": 7.47}}, "the bound molecule": {"bonded_neighbours_Å": {"Cl75": "Si51 2.06", "Cl78": "Si54 2.06", "Si81": "H83 1.48, H82 1.49, H84 1.49, Si85 2.34", "Si85": "H86 1.48, H88 1.49, H87 1.49, Si81 2.34"}, "loewdin_charges_e": {"Cl75": -0.19, "Cl78": -0.19, "Si81": 0.38, "Si85": 0.38, "mean of all atoms": 0.04}, "gap_eV": {"r²SCAN+rVV10": 1.5, "HSE06-D3(BJ)": 1.95}, "dipole_e_Å": -0.69}}, "vibrations": {"method": "r²SCAN+rVV10, harmonic, with imaginary wavenumbers written as negative", "moving_atoms": "H6Si2", "zero_point_energy_less_the_reactants_eV": 0.02, "wavenumbers_per_cm": [2230, 2223, 2214, 2211, 2208, 2201, 950, 949, 936, 934, 906, 829, 625, 625, 429, 377, 362, 171, 109, 75, 49, 44, 29, 19]}, "positions_Å": "Si51 2.22 11.37 14.93; Si54 -0.50 8.65 14.93; Cl75 2.74 10.87 16.86; Cl78 -0.01 8.13 16.86; Si81 0.85 10.54 20.03; H82 1.84 11.65 20.03; H83 -0.07 10.72 18.88; H84 0.05 10.63 21.28; Si85 1.93 8.47 19.96; H86 2.84 8.37 18.80; H87 0.94 7.37 19.88; H88 2.73 8.29 21.20"}, "reactions": [{"sort": "a swap of its H for the face's Cl", "equation": "Cl* + Si₂H₆ → H* + SiH₂(SiH₃)Cl", "reacting_bonds": {"where_the_path's_search_began": "in place of a Cl atom bonded to one Si", "bonds_to_form": ["Si81–Cl77", "H84–Si53"], "bonds_to_break": ["Cl77–Si53", "Si81–H84"]}, "outcome": "Two saddles were found on the path. DFT relaxed another start at this site to a minimum with the by-product still adsorbed, and that gives the products on the surface. No way to it was joined.", "values": [{"quantity": "barrier, from the bound molecule to the highest saddle", "eV": {"r²SCAN+rVV10": 1.58, "HSE06-D3(BJ)": 1.53, "optB88-vdW": 1.48, "rev-vdW-DF2": 1.45, "ωB97M-V": 1.53}, "agreement": "The slab's 5 methods with dispersion span 0.13 eV, or 8% of r²SCAN+rVV10's value."}, {"quantity": "energy of the highest saddle, from the reactants apart", "eV": {"r²SCAN+rVV10": 1.35, "HSE06-D3(BJ)": 1.23, "optB88-vdW": 1.15, "rev-vdW-DF2": 1.23, "ωB97M-V": 1.25}, "agreement": "The slab's 5 methods with dispersion agree on the sign, and span 0.20 eV, or 15% of r²SCAN+rVV10's value."}, {"quantity": "reaction energy with all the products on the surface, from the reactants apart", "eV": {"r²SCAN+rVV10": -0.27, "HSE06-D3(BJ)": -0.31, "optB88-vdW": -0.34, "rev-vdW-DF2": -0.24, "ωB97M-V": -0.33}, "agreement": "The slab's 5 methods with dispersion agree on the sign, and span 0.10 eV, or 37% of r²SCAN+rVV10's value."}, {"quantity": "reaction energy with the by-product in the gas, from the reactants apart", "eV": {"r²SCAN+rVV10": 0.0, "HSE06-D3(BJ)": 0.04, "optB88-vdW": 0.04, "rev-vdW-DF2": 0.02, "ωB97M-V": 0.0}, "agreement": "The slab's 5 methods with dispersion span 0.04 eV."}, {"quantity": "desorption energy of the by-product, which includes the surface's relaxation afterwards, with no barrier searched for", "eV": {"r²SCAN+rVV10": 0.27, "HSE06-D3(BJ)": 0.36, "optB88-vdW": 0.38, "rev-vdW-DF2": 0.26, "ωB97M-V": 0.32}, "agreement": "The slab's 5 methods with dispersion agree on the sign, and span 0.12 eV, or 44% of r²SCAN+rVV10's value."}], "states": [{"state": "the path's start", "is": "a minimum", "energy_eV": -0.22, "lengths_Å": {"Si81–Cl77": 3.74, "H84–Si53": 4.58, "Cl77–Si53": 2.06, "Si81–H84": 1.48}, "bonded_neighbours_Å": {"Si53": "Cl77 2.06, Si45 2.35, Si44 2.35, Si50 2.42", "Cl77": "Si53 2.06", "Si81": "H84 1.48, H83 1.49, H82 1.49, Si85 2.34", "H84": "Si81 1.48"}, "loewdin_charges_e": {"Si53": 0.37, "Cl77": -0.19, "Si81": 0.38, "H84": -0.07, "mean of all atoms": 0.04}, "gap_eV": {"r²SCAN+rVV10": 1.5, "HSE06-D3(BJ)": 1.95}, "dipole_e_Å": -0.71}, {"state": "saddle 1", "is": "a saddle", "energy_eV": 1.35, "lengths_Å": {"Si81–Cl77": 3.06, "H84–Si53": 1.68, "Cl77–Si53": 2.86, "Si81–H84": 1.59}, "angles_deg": {"Si53–Cl77–Si81": 62, "H84–Si81–Cl77": 64, "Cl77–Si53–H84": 69, "Si81–H84–Si53": 140}, "imaginary_wavenumber_per_cm": 86, "bonded_neighbours_Å": {"Si53": "H84 1.68, Si44 2.32, Si45 2.34, Si50 2.41", "Cl77": "none", "Si81": "H83 1.47, H82 1.49, H84 1.59, Si85 2.34", "H84": "Si81 1.59, Si53 1.68"}, "loewdin_charges_e": {"Si53": 0.32, "Cl77": -0.49, "Si81": 0.54, "H84": -0.1, "mean of all atoms": 0.04}, "gap_eV": {"r²SCAN+rVV10": 1.43, "HSE06-D3(BJ)": 1.89}, "dipole_e_Å": -0.25}, {"state": "intermediate 1", "is": "a minimum", "energy_eV": 1.3, "lengths_Å": {"Si81–Cl77": 3.24, "H84–Si53": 1.68, "Cl77–Si53": 3.24, "Si81–H84": 1.58}, "other_bonds_since_the_reactants": "Si44–Cl77 formed"}, {"state": "saddle 2", "is": "a saddle", "energy_eV": 1.35, "lengths_Å": {"Si81–Cl77": 2.69, "H84–Si53": 1.6, "Cl77–Si53": 3.19, "Si81–H84": 1.66}, "angles_deg": {"Si53–Cl77–Si81": 61, "H84–Si81–Cl77": 72, "Cl77–Si53–H84": 57, "Si81–H84–Si53": 135}, "imaginary_wavenumber_per_cm": 93, "bonded_neighbours_Å": {"Si53": "H84 1.60, Si44 2.32, Si45 2.34, Si50 2.39", "Cl77": "Si81 2.69", "Si81": "H83 1.47, H82 1.50, H84 1.66, Si85 2.33, Cl77 2.69", "H84": "Si53 1.60, Si81 1.66"}, "loewdin_charges_e": {"Si53": 0.28, "Cl77": -0.46, "Si81": 0.55, "H84": -0.08, "mean of all atoms": 0.04}, "gap_eV": {"r²SCAN+rVV10": 1.46, "HSE06-D3(BJ)": 1.91}, "dipole_e_Å": -0.37}, {"state": "the path's end", "is": "a minimum", "energy_eV": -0.01, "lengths_Å": {"Si81–Cl77": 2.08, "H84–Si53": 1.48, "Cl77–Si53": 3.41, "Si81–H84": 2.89}, "bonded_neighbours_Å": {"Si53": "H84 1.48, Si45 2.35, Si44 2.36, Si50 2.39", "Cl77": "Si81 2.08", "Si81": "H82 1.48, H83 1.48, Cl77 2.08, Si85 2.34", "H84": "Si53 1.48"}, "loewdin_charges_e": {"Si53": 0.17, "Cl77": -0.25, "Si81": 0.59, "H84": -0.05, "mean of all atoms": 0.04}, "gap_eV": {"r²SCAN+rVV10": 1.55, "HSE06-D3(BJ)": 1.99}, "dipole_e_Å": -0.32}, {"state": "the surface after the step", "is": "a minimum", "lengths_Å": {"H84–Si53": 1.49}, "bonded_neighbours_Å": {"Si53": "H84 1.49, Si45 2.36, Si44 2.36, Si50 2.41", "H84": "Si53 1.49"}, "loewdin_charges_e": {"Si53": 0.15, "H84": -0.02, "mean of all atoms": 0.04}, "gap_eV": {"r²SCAN+rVV10": 1.53, "HSE06-D3(BJ)": 1.97}, "band_edges_from_the_vacuum_eV": {"r²SCAN+rVV10": {"highest_filled": -6.16, "lowest_empty": -4.63}, "HSE06-D3(BJ)": {"highest_filled": -6.48, "lowest_empty": -4.51}}, "dipole_e_Å": -0.61}, {"state": "the leaving gas", "is": "a molecule of Si₂H₅Cl", "lengths_Å": {"Si81–Cl77": 2.06}, "bonded_neighbours_Å": {"Cl77": "Si81 2.06", "Si81": "H83 1.48, H82 1.48, Cl77 2.06, Si85 2.34"}, "loewdin_charges_e": {"Cl77": -0.26, "Si81": 0.64, "mean of all atoms": 0.06}, "homo_lumo_gap_eV": {"r²SCAN+rVV10": 6.09, "HSE06-D3(BJ)": 6.72}}, {"state": "the products together on the surface", "bonded_neighbours_Å": {"Si53": "H84 1.49, Si44 2.36, Si45 2.36, Si50 2.41", "Cl77": "Si81 2.07", "Si81": "H82 1.48, H83 1.48, Cl77 2.07, Si85 2.34", "H84": "Si53 1.49"}, "loewdin_charges_e": {"Si53": 0.15, "Cl77": -0.26, "Si81": 0.62, "H84": -0.01, "mean of all atoms": 0.04}, "gap_eV": {"r²SCAN+rVV10": 1.53, "HSE06-D3(BJ)": 1.97}, "dipole_e_Å": -0.68}], "vibrations_at_its_top": {"method": "r²SCAN+rVV10, harmonic, with imaginary wavenumbers written as negative", "moving_atoms": "H6ClSi4", "zero_point_energy_less_the_reactants_eV": 0.02, "wavenumbers_per_cm": [2287, 2276, 2239, 2211, 2194, 1814, 996, 932, 932, 922, 847, 772, 656, 615, 501, 487, 468, 425, 401, 394, 337, 298, 248, 208, 170, 153, 139, 117, 93, 89, 59, 34, -70]}, "positions_Å": {"saddle 1": "Si44 6.74 4.10 13.75; Si45 9.49 6.87 13.77; Si50 5.92 7.70 14.90; Si53 7.60 5.98 14.81; Cl77 8.57 3.45 15.73; Si81 8.57 5.77 17.71; H82 8.40 7.15 18.22; H83 9.93 5.58 17.18; H84 7.57 5.90 16.48; Si85 7.72 4.17 19.20; H86 8.45 4.48 20.46; H87 7.99 2.79 18.76; H88 6.28 4.43 19.41", "the surface after the step": "Si44 6.73 4.16 13.72; Si45 9.44 6.86 13.72; Si50 5.95 7.64 14.94; Si53 7.66 5.93 14.96; H84 8.02 5.57 16.36"}}, {"sort": "scission of its Si–H bond", "equation": "Si₂H₆ → SiH₂(SiH₃)* + H*, opening one of the face's Si–Si bonds", "reacting_bonds": {"where_the_path's_search_began": "with the molecule's Si brought to a Si atom bonded to one Cl and three Si, and its H to a Si atom bonded to four Si, across the bond between those", "bonds_to_form": ["Si81–Si49", "H82–Si41"], "bonds_to_break": ["Si81–H82", "Si49–Si41"]}, "outcome": "One saddle was found on the path.", "doubts": ["Some of these results are doubtful; see the notes after them."], "values": [{"quantity": "barrier, from the bound molecule to the highest saddle", "eV": {"r²SCAN+rVV10": 2.15, "HSE06-D3(BJ)": 2.08, "optB88-vdW": 2.12, "rev-vdW-DF2": 2.03, "ωB97M-V": 2.31}, "agreement": "The slab's 5 methods with dispersion span 0.28 eV, or 13% of r²SCAN+rVV10's value."}, {"quantity": "energy of the highest saddle, from the reactants apart", "eV": {"r²SCAN+rVV10": 1.92, "HSE06-D3(BJ)": 1.78, "optB88-vdW": 1.79, "rev-vdW-DF2": 1.81, "ωB97M-V": 2.03}, "agreement": "The slab's 5 methods with dispersion agree on the sign, and span 0.25 eV, or 13% of r²SCAN+rVV10's value."}, {"quantity": "reaction energy with all the products on the surface, from the reactants apart", "eV": {"r²SCAN+rVV10": 0.65, "HSE06-D3(BJ)": 0.52, "optB88-vdW": 0.53, "rev-vdW-DF2": 0.62, "ωB97M-V": 0.49}, "agreement": "The slab's 5 methods with dispersion agree on the sign, and span 0.16 eV, or 25% of r²SCAN+rVV10's value."}], "notes": ["HSE06-D3(BJ)'s values are less sure, since the program warned of the saddle (dispersion reference change)."], "states": [{"state": "the saddle", "is": "a saddle", "energy_eV": 1.92, "lengths_Å": {"Si81–Si49": 2.6, "H82–Si41": 2.02, "Si81–H82": 1.85, "Si49–Si41": 2.91}, "angles_deg": {"H82–Si81–Si49": 37, "Si41–Si49–Si81": 82, "Si81–H82–Si41": 140, "Si49–Si41–H82": 31}, "imaginary_wavenumber_per_cm": 894, "bonded_neighbours_Å": {"Si41": "Si37 2.32, Si50 2.34, Si34 2.37, Si49 2.91", "Si49": "H82 1.59, Cl73 2.16, Si48 2.37, Si52 2.40, Si81 2.60, Si41 2.91", "Si81": "H83 1.48, H84 1.49, H82 1.85, Si85 2.34, Si49 2.60", "H82": "Si49 1.59, Si81 1.85"}, "loewdin_charges_e": {"Si41": -0.14, "Si49": 0.41, "Si81": 0.4, "H82": 0.02, "mean of all atoms": 0.04}, "gap_eV": {"r²SCAN+rVV10": 1.25, "HSE06-D3(BJ)": 1.62}, "dipole_e_Å": -0.37}, {"state": "the path's end", "is": "a minimum", "energy_eV": 0.65, "lengths_Å": {"Si81–Si49": 2.34, "H82–Si41": 1.5, "Si81–H82": 2.85, "Si49–Si41": 3.48}, "bonded_neighbours_Å": {"Si41": "H82 1.50, Si37 2.34, Si34 2.34, Si50 2.35", "Si49": "Cl73 2.12, Si81 2.34, Si52 2.41, Si48 2.44", "Si81": "H84 1.48, H83 1.49, Si49 2.34, Si85 2.35", "H82": "Si41 1.50"}, "loewdin_charges_e": {"Si41": 0.14, "Si49": 0.31, "Si81": 0.27, "H82": -0.09, "mean of all atoms": 0.04}, "gap_eV": {"r²SCAN+rVV10": 1.59, "HSE06-D3(BJ)": 2.04}, "dipole_e_Å": -0.55}], "notes_on_the_results": {"doubts": ["The path's start lies 0.61 eV above the reactants apart. No path up to it was converged, so a higher saddle may lie there."]}}, {"sort": "a swap of its SiH₃ for the face's Cl", "equation": "Cl* + Si₂H₆ → SiH₃* + SiH₃Cl", "reacting_bonds": {"where_the_path's_search_began": "in place of a Cl atom bonded to one Si", "bonds_to_form": ["Si81–Cl76", "Si85–Si52"], "bonds_to_break": ["Cl76–Si52", "Si81–Si85"]}, "outcome": "One saddle was found on the path.", "doubts": ["Some of these results are doubtful; see the notes after them."], "values": [{"quantity": "barrier, from the bound molecule to the highest saddle", "eV": {"r²SCAN+rVV10": 2.37, "HSE06-D3(BJ)": 2.33, "optB88-vdW": 2.31, "rev-vdW-DF2": 2.26, "ωB97M-V": 2.38}, "agreement": "The slab's 5 methods with dispersion span 0.12 eV, or 5% of r²SCAN+rVV10's value."}, {"quantity": "energy of the highest saddle, from the reactants apart", "eV": {"r²SCAN+rVV10": 2.14, "HSE06-D3(BJ)": 2.03, "optB88-vdW": 1.99, "rev-vdW-DF2": 2.03, "ωB97M-V": 2.1}, "agreement": "The slab's 5 methods with dispersion agree on the sign, and span 0.15 eV, or 7% of r²SCAN+rVV10's value."}, {"quantity": "energy of the path's last minimum, from the reactants apart. It lies near or above the products apart, and no barrier between the two is known", "eV": {"r²SCAN+rVV10": -0.19, "HSE06-D3(BJ)": -0.31, "optB88-vdW": -0.25, "rev-vdW-DF2": -0.13, "ωB97M-V": -0.42}, "agreement": "The slab's 5 methods with dispersion agree on the sign, and span 0.29 eV, or 153% of r²SCAN+rVV10's value."}, {"quantity": "reaction energy with the by-product in the gas, from the reactants apart", "eV": {"r²SCAN+rVV10": -0.3, "HSE06-D3(BJ)": -0.36, "optB88-vdW": -0.32, "rev-vdW-DF2": -0.3, "ωB97M-V": -0.37}, "agreement": "The slab's 5 methods with dispersion agree on the sign, and span 0.07 eV, or 23% of r²SCAN+rVV10's value."}], "notes": ["Where two minima follow each other on the path, the saddle between them wasn't located. They can differ in conformation or in bonding.", "In the potential, 1 of the 13 paths that were found reached the product with no saddle."], "states": [{"state": "the saddle", "is": "a saddle", "energy_eV": 2.14, "lengths_Å": {"Si81–Cl76": 2.31, "Si85–Si52": 2.77, "Cl76–Si52": 3.52, "Si81–Si85": 2.52}, "angles_deg": {"Si52–Cl76–Si81": 103, "Si85–Si81–Cl76": 77, "Cl76–Si52–Si85": 56, "Si81–Si85–Si52": 122}, "imaginary_wavenumber_per_cm": 203, "bonded_neighbours_Å": {"Si52": "H87 1.65, Si43 2.35, Si44 2.35, Si49 2.41, Si85 2.77", "Cl76": "Si81 2.31", "Si81": "H82 1.49, H84 1.49, H83 1.50, Cl76 2.31, Si85 2.52", "Si85": "H86 1.50, H88 1.50, H87 1.61, Si81 2.52, Si52 2.77"}, "loewdin_charges_e": {"Si52": 0.23, "Cl76": -0.36, "Si81": 0.58, "Si85": 0.4, "mean of all atoms": 0.04}, "gap_eV": {"r²SCAN+rVV10": 1.43, "HSE06-D3(BJ)": 1.89}, "dipole_e_Å": -0.54, "other_bonds_since_the_reactants": "Si52–H87 formed"}, {"state": "the path's end", "is": "a minimum", "energy_eV": -0.19, "lengths_Å": {"Si81–Cl76": 2.08, "Si85–Si52": 2.35, "Cl76–Si52": 3.65, "Si81–Si85": 3.96}, "bonded_neighbours_Å": {"Si52": "Si85 2.35, Si44 2.37, Si43 2.37, Si49 2.41", "Cl76": "Si81 2.08", "Si81": "H82 1.47, H84 1.47, H83 1.48, Cl76 2.08", "Si85": "H87 1.48, H88 1.48, H86 1.48, Si52 2.35"}, "loewdin_charges_e": {"Si52": 0.0, "Cl76": -0.25, "Si81": 0.76, "Si85": 0.42, "mean of all atoms": 0.04}, "gap_eV": {"r²SCAN+rVV10": 1.55, "HSE06-D3(BJ)": 1.99}, "dipole_e_Å": -0.31}, {"state": "the surface after the step", "is": "a minimum", "lengths_Å": {"Si85–Si52": 2.35}, "bonded_neighbours_Å": {"Si52": "Si85 2.35, Si44 2.37, Si43 2.37, Si49 2.42", "Si85": "H87 1.48, H86 1.48, H88 1.48, Si52 2.35"}, "loewdin_charges_e": {"Si52": -0.01, "Si85": 0.43, "mean of all atoms": 0.04}, "gap_eV": {"r²SCAN+rVV10": 1.53, "HSE06-D3(BJ)": 1.97}, "band_edges_from_the_vacuum_eV": {"r²SCAN+rVV10": {"highest_filled": -6.04, "lowest_empty": -4.51}, "HSE06-D3(BJ)": {"highest_filled": -6.36, "lowest_empty": -4.39}}, "dipole_e_Å": -0.53}], "notes_on_the_results": {"doubts": ["Cl76–Si52 parted between the path's start and intermediate 1, where no saddle was located, so the saddles given are those of other parts of the step.", "Intermediate 1 lies 1.42 eV above the path's start. No path up to it was converged, so a higher saddle may lie there."]}}], "other_sorts_that_were_searched": [{"sort": "scission of its Si–SiH₃ bond", "equation": "Si₂H₆ → SiH₃* + SiH₃*", "outcome": "The potential ranked it behind those above, so DFT didn't follow it."}, {"sort": "a reaction in which the face's Si–Cl bond parts", "equation": "Si₂H₆ → SiH₃* + SiH₃(Cl)*, with what it took from the face in brackets", "outcome": "A proposed pose had this reaction, but DFT found no way to it from the gas."}], "rates": {"about": "Rates are by transition-state theory, from each named method's energies on r²SCAN+rVV10's structures, with a value for each temperature. The spread is the range of the methods' logarithms. rev-vdW-DF2 and optB88-vdW are close kin, so their agreement shows little. Gases are ideal, with their translation, rigid rotation, symmetry number and spin. Calculated vibrations are r²SCAN+rVV10's harmonic ones, of the whole molecule and of the surface's light atoms that it engages. A small imaginary one counts as real, and any under 50 cm⁻¹ is raised to that. Estimated vibrations come from a rule of ours, which turns a gas's rigid motions into soft vibrations and is fitted to calculated ones, so their prefactors are only typical ones. On 919 calculated states, most of them outside that fit, it misses the free energy's thermal part by 12% on average (about 13-fold in a rate at 280 °C), and by far more with bulky ligands, so it's shifted to match a like calculated state where there is one. Every site is taken to cover 0.2 nm², to match the calculated one, to ignore its neighbours and to trap each molecule that strikes it while it's empty. Desorption follows from that by detailed balance. “At once” marks a constant over kT/h, about 10¹³ s⁻¹, where this theory fails and no spread is given. A reaction's rate is how fast an unreacted site is converted for good, if that were its only reaction. A product can fall back until its by-product leaves, or until a further step uses it up, which is assumed to take a second. Only the time that a site spends unreacted is counted, so a rate can exceed that step's. The rate includes the wait for a molecule, so it can't exceed the collisions, and methods that all reach that limit may still differ on the barrier. Tunnelling, other conformers and a weakly bound molecule's free gliding are left out, so the spread isn't the whole error. These are single steps on an ideal face, and not rates of growth.", "celsius": [150, 250, 350, 450], "gas_pressure_Pa": 10, "log10_collisions_with_a_site_per_second": [4.5, 4.5, 4.4, 4.4], "the_whole_molecule": {"vibrations": "calculated", "entropy_of_adsorption_J_per_mol_K_at_250_C_and_1_bar": -124, "desorption": {"log10_rate_constant_per_second": {"r²SCAN+rVV10": ["at once", "at once", "at once", "at once"], "rev-vdW-DF2": ["at once", "at once", "at once", "at once"], "optB88-vdW": [12.2, 12.7, 13.0, "at once"], "HSE06-D3(BJ)": [12.5, 12.9, "at once", "at once"], "ωB97M-V": [12.8, "at once", "at once", "at once"]}}, "log10_share_of_sites_taken_if_it_did_not_react": {"r²SCAN+rVV10": [-8.8, -9.2, -9.4, -9.5], "rev-vdW-DF2": [-8.9, -9.2, -9.4, -9.5], "optB88-vdW": [-7.6, -8.2, -8.6, -8.8], "HSE06-D3(BJ)": [-7.9, -8.4, -8.8, -9.0], "ωB97M-V": [-8.3, -8.7, -9.0, -9.2], "spread": [1.3, 1.0, 0.8, 0.7]}}, "reactions": [{"equation": "Cl* + Si₂H₆ → H* + SiH₂(SiH₃)Cl", "vibrations": "calculated", "over_its_transition_state_from_the_bound_molecule": {"log10_prefactor_per_second_at_250_C": 11.1, "arrhenius_activation_energy_eV_at_250_C": {"r²SCAN+rVV10": 1.56, "rev-vdW-DF2": 1.43, "optB88-vdW": 1.46, "HSE06-D3(BJ)": 1.51, "ωB97M-V": 1.51}, "log10_rate_constant_per_second": {"r²SCAN+rVV10": [-7.5, -3.9, -1.5, 0.2], "rev-vdW-DF2": [-5.9, -2.7, -0.5, 1.1], "optB88-vdW": [-6.3, -3.0, -0.7, 0.9], "HSE06-D3(BJ)": [-6.9, -3.4, -1.1, 0.6], "ωB97M-V": [-6.8, -3.4, -1.1, 0.6], "spread": [1.6, 1.2, 1.0, 0.9]}}, "log10_reverse_rate_constant_per_second": {"r²SCAN+rVV10": [-7.3, -3.6, -1.2, 0.6], "rev-vdW-DF2": [-5.5, -2.2, 0.0, 1.7], "optB88-vdW": [-5.8, -2.4, -0.1, 1.5], "HSE06-D3(BJ)": [-6.3, -2.9, -0.5, 1.2], "ωB97M-V": [-6.8, -3.2, -0.8, 0.9], "spread": [1.8, 1.4, 1.2, 1.1]}, "desorption_of_its_by_product": "at once", "log10_chance_that_a_colliding_molecule_reacts_before_it_leaves": {"r²SCAN+rVV10": [-20.8, -17.6, -15.3, -13.6], "rev-vdW-DF2": [-19.3, -16.4, -14.3, -12.8], "optB88-vdW": [-18.5, -15.6, -13.7, -12.3], "HSE06-D3(BJ)": [-19.3, -16.3, -14.3, -12.8], "ωB97M-V": [-19.6, -16.6, -14.5, -12.9], "spread": [2.3, 2.0, 1.6, 1.3]}, "log10_rate_per_site_per_second_if_it_were_the_only_reaction": {"r²SCAN+rVV10": [-16.3, -13.1, -10.9, -9.2], "rev-vdW-DF2": [-14.8, -11.9, -9.9, -8.4], "optB88-vdW": [-13.9, -11.2, -9.3, -7.9], "HSE06-D3(BJ)": [-14.8, -11.9, -9.8, -8.4], "ωB97M-V": [-15.1, -12.1, -10.0, -8.5], "spread": [2.4, 1.9, 1.6, 1.3]}}, {"equation": "Si₂H₆ → SiH₂(SiH₃)* + H*, opening one of the face's Si–Si bonds", "note": "By r²SCAN+rVV10 at 250 °C its product mostly falls back, so its rate rests on the assumed further step, and would be higher if that is quicker.", "vibrations": "calculated and estimated", "over_its_transition_state_from_the_bound_molecule": {"log10_prefactor_per_second_at_250_C": 11.1, "log10_rate_constant_per_second": {"r²SCAN+rVV10": [-14.3, -9.4, -6.1, -3.7], "rev-vdW-DF2": [-12.9, -8.3, -5.2, -2.9], "optB88-vdW": [-13.9, -9.1, -5.9, -3.5], "HSE06-D3(BJ)": [-13.5, -8.8, -5.6, -3.3], "ωB97M-V": [-16.2, -11.0, -7.4, -4.8], "spread": [3.3, 2.7, 2.2, 1.9]}}, "log10_rate_per_site_per_second_if_it_were_the_only_reaction": {"r²SCAN+rVV10": [-23.1, -19.3, -18.1, -17.4], "rev-vdW-DF2": [-21.8, -19.0, -18.0, -17.2], "optB88-vdW": [-21.6, -18.1, -17.2, -16.5], "HSE06-D3(BJ)": [-21.4, -18.0, -17.1, -16.5], "ωB97M-V": [-24.4, -19.7, -17.0, -16.3], "spread": [3.0, 1.7, 1.1, 1.1]}}, {"equation": "Cl* + Si₂H₆ → SiH₃* + SiH₃Cl", "vibrations": "calculated and estimated", "over_its_transition_state_from_the_bound_molecule": {"log10_prefactor_per_second_at_250_C": 11.1, "log10_rate_constant_per_second": {"r²SCAN+rVV10": [-16.9, -11.6, -7.9, -5.3], "rev-vdW-DF2": [-15.6, -10.5, -7.0, -4.5], "optB88-vdW": [-16.2, -11.0, -7.5, -4.9], "HSE06-D3(BJ)": [-16.4, -11.2, -7.6, -5.0], "ωB97M-V": [-17.0, -11.6, -7.9, -5.3], "spread": [1.4, 1.1, 0.9, 0.8]}}, "log10_rate_per_site_per_second_if_it_were_the_only_reaction": {"r²SCAN+rVV10": [-25.7, -20.7, -17.3, -14.8], "rev-vdW-DF2": [-24.4, -19.7, -16.4, -14.0], "optB88-vdW": [-23.9, -19.2, -16.0, -13.7], "HSE06-D3(BJ)": [-24.4, -19.6, -16.3, -14.0], "ωB97M-V": [-25.2, -20.3, -16.9, -14.5], "spread": [1.8, 1.5, 1.3, 1.1]}}]}, "notes_on_the_results": {"doubts": ["The search for poses also met a reacted state (Si₂H₆ → SiH₃* + SiH₃(Cl)*, with what it took from the face in brackets) at about -0.5 eV in r²SCAN+rVV10, below the bound molecule and every product on the surface that is given. No path to it is given, so the molecule may be held more firmly than these values and rates suggest."]}, "run_times": ["placing of the adsorbate's starts, by geometry alone: 2 s on 4 vCPUs (AMD EPYC).", "relaxations with a learned potential, and not DFT, 2 runs (88 atoms): 3 to 39 s each on one shared H100.", "anneals by molecular dynamics, and relaxations with a learned potential, and not DFT, 5 runs (80 to 88 atoms): 22 to 53 s each on one shared H100.", "search for poses with the learned potential PET-MAD-S 1.6.0 and D3 (88 atoms): 1,067 s on 16 vCPUs (AMD EPYC).", "r²SCAN+rVV10 relaxation, with the learned potential PET-MAD choosing the steps, 18 runs (80 to 88 atoms): 30 to 476 s each on 16 vCPUs (AMD EPYC, Intel Xeon).", "r²SCAN+rVV10 single point, with a search for lower electronic states, 26 runs (80 to 88 atoms): 52 to 407 s each on 16 vCPUs (AMD EPYC, Intel Xeon).", "r²SCAN+rVV10 relaxation of a molecule in the DFT code, with the learned potential PET-MAD choosing the steps, 3 runs (5 to 8 atoms): 16 to 74 s each on 8 vCPUs (AMD EPYC, Intel Xeon).", "r²SCAN+rVV10 single point of a molecule in the DFT code, with a search for lower electronic states, 3 runs (5 to 8 atoms): 19 to 93 s each on 8 vCPUs (AMD EPYC, Intel Xeon).", "search for the step's paths with the learned potential PET-MAD and D3(BJ), 4 runs (88 atoms): 1,421 to 5,513 s each on 16 vCPUs (AMD EPYC, Intel Xeon).", "first guesses at the step's saddles with the learned potential PET-MAD and D3(BJ), 4 runs (88 atoms): 196 to 391 s each on 16 vCPUs (AMD EPYC, Intel Xeon).", "searches for saddles and their ends with a learned potential, and not DFT, 12 runs (88 atoms): 5 to 904 s each on one shared H100.", "turning groups about their bonds, with no energies, 4 runs: 2 to 4 s each on 4 vCPUs (AMD EPYC, Intel Xeon).", "checks of the proposed structures with the learned potential PET-MAD and D3(BJ), 4 runs (88 atoms): 39 to 143 s each on 8 vCPUs (AMD EPYC, Intel Xeon).", "r²SCAN+rVV10 search for saddles and their ends in the DFT code, with the learned potential PET-MAD choosing the steps, 4 runs (88 atoms): 1,427 to 2,878 s each on 32 vCPUs (AMD EPYC, Intel Xeon).", "rev-vdW-DF2 single point of a molecule in the DFT code, with a search for lower electronic states, 3 runs (5 to 8 atoms): 16 to 72 s each on 8 vCPUs (AMD EPYC, Intel Xeon).", "optB88-vdW single point of a molecule in the DFT code, with a search for lower electronic states, 3 runs (5 to 8 atoms): 16 to 79 s each on 8 vCPUs (AMD EPYC, Intel Xeon).", "HSE06-D3(BJ) single point of a molecule in the DFT code, with a search for lower electronic states, 3 runs (5 to 8 atoms): 29 to 38 s each on 8 vCPUs (AMD EPYC, Intel Xeon).", "ωB97M-V single point of a molecule in the DFT code, with a search for lower electronic states, 3 runs (5 to 8 atoms): 46 to 355 s each on 8 vCPUs (AMD EPYC, Intel Xeon).", "rev-vdW-DF2 single point, with a search for lower electronic states, 4 runs (80 to 88 atoms): 36 to 111 s each on 16 vCPUs (AMD EPYC, Intel Xeon).", "optB88-vdW single point, with a search for lower electronic states, 4 runs (80 to 88 atoms): 37 to 113 s each on 16 vCPUs (AMD EPYC, Intel Xeon).", "HSE06-D3(BJ) single point, with a search for lower electronic states (80 atoms): 21 s on one H200.", "ωB97M-V single point, with a search for lower electronic states (80 atoms): 35 s on one H200.", "rev-vdW-DF2 single points on 5 structures in the DFT code, with a search for lower electronic states, 2 runs (88 atoms): 318 to 445 s each on 16 vCPUs (Intel Xeon).", "optB88-vdW single points on 5 structures in the DFT code, with a search for lower electronic states, 2 runs (88 atoms): 229 to 799 s each on 16 vCPUs (AMD EPYC, Intel Xeon).", "HSE06-D3(BJ) single points on 5 structures in the DFT code, with a search for lower electronic states, 2 runs (88 atoms): 1,530 to 4,896 s each on 16 vCPUs (AMD EPYC, Intel Xeon).", "ωB97M-V single points on 5 structures in the DFT code, with a search for lower electronic states, 2 runs (88 atoms): 8,625 to 12,062 s each on 16 vCPUs (AMD EPYC, Intel Xeon).", "rev-vdW-DF2 single points on 3 structures in the DFT code, with a search for lower electronic states (88 atoms): 228 s on 16 vCPUs (AMD EPYC).", "optB88-vdW single points on 3 structures in the DFT code, with a search for lower electronic states (88 atoms): 191 s on 16 vCPUs (Intel Xeon).", "HSE06-D3(BJ) single points on 3 structures in the DFT code, with a search for lower electronic states (88 atoms): 1,357 s on 16 vCPUs (Intel Xeon).", "ωB97M-V single points on 3 structures in the DFT code, with a search for lower electronic states (88 atoms): 4,642 s on 16 vCPUs (Intel Xeon).", "HSE06-D3(BJ) single point, with a search for lower electronic states, 3 runs (88 atoms): 232 to 771 s each on 16 vCPUs (AMD EPYC, Intel Xeon).", "ωB97M-V single point, with a search for lower electronic states, 3 runs (88 atoms): 985 to 2,351 s each on 16 vCPUs (AMD EPYC, Intel Xeon).", "r²SCAN+rVV10 force constants by finite differences in the DFT code, 7 runs (80 to 88 atoms): 234 to 1,966 s each on 16 vCPUs (AMD EPYC, Intel Xeon).", "r²SCAN+rVV10 force constants by finite differences in the DFT code, 2 runs (8 atoms): 207 to 617 s each on 8 vCPUs (AMD EPYC, Intel Xeon)."]}